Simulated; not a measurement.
{"formula": "Y2ScSbO7", "space_group": "Imma", "property": "electronic permittivity and Born charges", "method": {"name": "HSE06 perturbation theory, with the ions held, on the structure from r²SCAN", "program": "dft", "known_error": "In our tests of HSE06 on 19 crystals without moments, the electronic permittivity was typically 2% from the measured one, and at worst 35% too low."}, "notes": ["The indices and the reflectance, at normal incidence, hold well below the gap and above the vibrations, and the polarisability is by Clausius and Mossotti's relation. A single permittivity is a mean over directions, and the single index and the reflectance follow from the mean electronic permittivity. The principal indices are listed lowest first, and the birefringence is their spread.", "Tensors have x along a and y in the plane of a and b, and a Born tensor is that of the atom at its site's listed position, with a row for each direction of the field. An element's sites are numbered in the structure's order.", "The structure's stability wasn't tested in HSE06.", "The values leave out spin–orbit coupling.", "The remaining notes are on the crystal's structure and ground state.", "The gap in r²SCAN is typically 20 to 30% too narrow, by our tests."], "values": {"electronic_permittivity": 3.84, "refractive_index": 1.96, "principal_refractive_indices": [1.955, 1.956, 1.968], "birefringence": 0.013, "reflectance_below_the_gap": 0.105, "electronic_polarisability_Å3_per_formula_unit": 16.1, "electronic_permittivity_tensor": [[3.87, 0, 0], [0, 3.82, 0], [0, 0, 3.83]], "born_charges_e": [{"site": "Y1", "mean": 3.85, "tensor": [[3.77, 0, 0], [0, 4.04, -0.06], [0, -0.06, 3.73]]}, {"site": "Y2", "mean": 3.88, "tensor": [[3.91, 0, 0.13], [0, 3.76, 0], [0.12, 0, 3.98]]}, {"site": "Sc", "mean": 3.88, "tensor": [[3.72, 0, -0.4], [0, 4.02, 0], [-0.58, 0, 3.91]]}, {"site": "Sb", "mean": 4.82, "tensor": [[4.93, 0, 0], [0, 4.81, -0.56], [0, -0.19, 4.72]]}, {"site": "O1", "mean": -2.58, "tensor": [[-2.73, 0, 0], [0, -2.43, 0], [0, 0, -2.57]]}, {"site": "O2", "mean": -2.24, "tensor": [[-1.69, 0, 0], [0, -3.02, 0], [0, 0, -2.0]]}, {"site": "O3", "mean": -2.58, "tensor": [[-3.03, 0, 0], [0, -2.22, 0], [0, 0, -2.48]]}, {"site": "O4", "mean": -2.26, "tensor": [[-2.22, -0.07, -0.37], [-0.11, -2.24, -0.25], [-0.37, -0.26, -2.32]]}]}, "structure": {"cell": {"a": 7.274, "b": 7.374, "c": 10.327}, "sites": [["Y", "4a", 0, 0, 0], ["Y", "4c", 0.25, 0.25, 0.25], ["Sc", "4d", 0.25, 0.25, 0.75], ["Sb", "4b", 0, 0, 0.5], ["O", "4e", 0, 0.25, 0.1293], ["O", "4e", 0, 0.25, 0.4281], ["O", "4e", 0, 0.25, 0.8495], ["O", "16j", 0.2006, 0.0291, 0.6255]], "relaxed_in": "r²SCAN", "starting_structure": "a guess, made by putting other elements into another crystal's structure, and relaxing or resizing it with learned potentials"}, "ground_state": {"method": "r²SCAN", "program": "dft", "energy_above_hull_meV_per_atom": 0, "magnetic_order": "none"}, "run_times": {"this_property": ["HSE06 single point (22 atoms, 2×2×2 k-mesh): 11 s on 16 vCPUs (AMD EPYC).", "HSE06 DFPT permittivity and Born charges with their ground state (22 atoms, 2×2×2 k-mesh, further k-points of its own for the field's response): 31 s on 16 vCPUs (AMD EPYC).", "Together these used 11 vCPU-minutes."]}}